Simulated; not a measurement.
{"formula": "YRh2", "space_group": "Fd-3m", "property": "relaxed structure and ground state", "method": {"name": "r²SCAN+D3", "program": "dft", "in_general": "The crystal is relaxed with density functional theory in a plane-wave PAW code, using r²SCAN+D3, with spin. That is r²SCAN, a meta-GGA functional, with the D3(BJ) correction for dispersion forces. DFT starts from a learned potential's guess (PET-MAD or PET-OMat) where that lies near the starting structure, and from the starting structure too where the guess goes far. A few collinear magnetic orders are tried wherever a moment survives, and the relaxation keeps the starting symmetry unless such an order lowers it. All this is at 0 K, for perfectly ordered crystals, without zero-point energy, spin–orbit coupling or a Hubbard U. D3 adds an attraction between pairs of atoms, whose strength goes by their elements and their numbers of neighbours. It is used with Becke–Johnson damping and without its three-body term. D4 has one, but its pair terms differ too, since they depend on charges and have other fitted numbers. In the binding between layers, chains or molecules, that difference outweighed the triples in about half of 38 crystals that we compared. For some elements the pairs' strength can change abruptly with the number of neighbours, which put steps of up to 75 meV per atom in the energies of their measured crystals as we scaled the cells. Such steps turned up with Cr, Mn, Fe, Co, Ni, Ge, Mo, Tc, Ru, Pd, In, Sn, W, Re, Tl and Pb, though seldom with some of them."}, "values": {"volume_Å3_per_atom": 17.32, "density_g_per_cm3": 9.42, "formation_energy_eV_per_atom": -0.777, "band_gap_eV": 0.0, "magnetic_order": "none"}, "structure": {"origin_choice": 2, "cell": {"a": 7.463}, "sites": [["Y", "8a", 0.125, 0.125, 0.125], ["Rh", "16d", 0.5, 0.5, 0.5]], "relaxed_in": "r²SCAN+D3", "starting_structure": "a measured one from the Crystallography Open Database", "before_relaxation": {"space_group": "Fd-3m", "origin_choice": 2, "cell": {"a": 7.488}, "sites": [["Y", "8a", 0.125, 0.125, 0.125], ["Rh", "16d", 0.5, 0.5, 0.5]]}}, "measured": ["Measured at an unlisted temperature: a = 7.488 Å (Transactions of the American Society for Metals 53, 479, 1961; COD 1537870). The relaxed volume is 1.0% smaller."], "notes_on_the_results": {"notes": ["Relaxed YRh₂: space group Fd-3m, 6 atoms in the primitive cell, 17.32 Å³ per atom, 9.42 g/cm³", "Neighbours: Y has 12 Rh at 3.09 Å and 4 Y at 3.23 Å. Rh has 6 Rh at 2.64 Å and 6 Y at 3.09 Å [icosahedron].", "Formation energy: −0.777 eV per atom, from hcp Y (space group P6_3/mmc, ferromagnetic in r²SCAN+D3, unlike the real metal; the moments lower it by about 40 meV per atom) and fcc Rh (space group Fm-3m).", "Magnetism: no moments. No lower state came from starting with parallel spins.", "Band gap (r²SCAN+D3): none, so it is a metal. The density of states at the Fermi level, averaged over about 0.1 eV, is 0.47 per eV per atom."]}, "run_times": {"this_calculation": ["r²SCAN+D3 single point, 5 runs (6 atoms): from 12 s (7×7×7 k-mesh, light settings) to 24 s (5×5×5 k-mesh, spin-polarised) on 4 vCPUs (Intel Xeon), summing to 81 s.", "r²SCAN+D3 relaxation (6 atoms, 7×7×7 k-mesh, 5 steps): 21 s on 4 vCPUs (Intel Xeon).", "r²SCAN+D3 single point with band energies (6 atoms, 432 k-points, bands at 83 k-points): 22 s on 4 vCPUs (Intel Xeon).", "s-dftd3, D3 dispersion energies at several volumes (6 atoms): 2 s on 4 vCPUs (AMD EPYC).", "Together these used 8.4 vCPU-minutes."]}}